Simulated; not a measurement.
{"material": "a (111) superlattice of perovskite SrTiO₃ and CaZrO₃, with 2 and 2 planes of cations in turn, stress-free", "wanted": "its permittivity, soft modes and gap, as a capacitor's dielectric", "series": ["a (111) superlattice of perovskite SrTiO₃ and another oxide, with 2 and 2 planes of cations in turn, stress-free: that oxide changes", "a (111) superlattice of perovskite SrTiO₃ and CaZrO₃, stress-free: the number of planes of each changes"], "method": "Plane-wave PAW DFT in VASP 6.6.1 (a patched build, r10), at 0 K and without spin, in a neutral periodic cell, Sr₄Ca₄Ti₄Zr₄O₂₄. It has a cutoff of 600 eV, mostly the GW potentials, a correction for Pulay stress, and 8 k-points, moved a quarter of a step off Γ. The learned potential PET-MAD searched for distortions from 34 shaken starts, and PBEsol relaxed its lowest 2 minima and went on from the lowest. Each functional relaxed the atoms and the lattice itself, and went on downhill wherever a vibration at Γ was unstable, alone or with a strain, whose stiffness was taken from the learned potential. So only distortions with this cell's period were tried. Force constants are by central differences: along all 117 directions in PBEsol, and along the soft and polar ones (23 in r²SCAN+rVV10 and 22 in the LDA) in the others, with PBEsol's between the rest. Optical permittivities and Born charges are by perturbation theory, which VASP doesn't have for meta-GGAs. So each permittivity that is labelled r²SCAN+rVV10 has that functional's structure and forces, but PBEsol's optical part and Born charges on that structure. For fields of 1 MV/cm, the atoms are relaxed at fixed strain under the field's forces on their zero-field Born charges, with the symmetry that the field leaves. Gaps are on a finer mesh through Γ. A hybrid's is for the r²SCAN+rVV10 structure, as PBEsol's gap there plus the hybrid's change from it on a coarse mesh. The dielectric-dependent hybrid is PBE0 with its share of exact exchange set to 1 over PBEsol's mean optical permittivity there.", "definitions": "Permittivities are relative and at fixed strain, for one domain with classical ions at 0 K, and have no part from moving walls, hopping defects or carriers. a, b and c are the conventional axes of the ideal perovskite structure, as this cell deforms them. Where it shears them, values along a, b and c are along the three perpendicular directions that lie nearest to them. A mean is a third of the trace. A numerical range is for every force constant being 0.1 eV/Å² stiffer or softer, and a permittivity is given as over a value where a direction that carries a dipole is too flat to resolve. The permittivity between two fields is the change in electric displacement over the change in field, each applied to the relaxed cell. An axis's soft mode is the lowest transverse vibration that gives at least a tenth of the ions' permittivity along it, or else the one that gives most. Where several give about a tenth, a slight change in the forces can change which that is. A negative frequency is an imaginary one. A polar distortion is one that allows a polarisation which the ions on their ideal sites wouldn't, and may be only a dopant's off-centring. Shifts are from the nearest ideal sites, less the anions' mean shift. Their polarisation has no part from the electrons, and includes that of the atoms that move around a dopant or vacancy, which isn't ferroelectricity. Space groups hold within 0.012 Å, and coordinations are Hoppe's effective ones. A cell's framework is the bonds of the cations on Ti's sites, up to 1.3 times each one's mean length. The cell counts as its phase while it keeps most of the ideal framework's bonds, gains few others, and keeps roughly its shape, so it may be tilted, distorted, or rebuilt around a dopant.", "known_errors": ["Against measurements, where the first method is judged by marks that were set beforehand. In these checks alone, a cell with any polar distortion counts as having a 1/ε of 0, since none of the measured crystals is ferroelectric.", "1/ε of titanates and KTaO₃ at room temperature, in r²SCAN+rVV10, PBEsol and the LDA: 5 values are off by a mean 46%, 61% and 32%, or with signs −43%, −61% and −12% (mark 20%). That misses. Scored again afterwards, with each polar cell's own permittivity: 5 values are off by a mean 36%, 42% and 32%, or with signs −33%, −41% and −12%.", "1/ε of rutile, titanates and BaZrO₃ under 50 K, in r²SCAN+rVV10, PBEsol and the LDA: 6 values are off by a mean 32%, 49% and 31%, or with signs −27%, −49% and −2.7% (mark 20%). That misses.", "1/ε between undoped oxides or their axes, in r²SCAN+rVV10, PBEsol and the LDA: 20 changes are off by 23%, 24% and 26% of their mean size (mark 50%); the sign is right in 20, 20 and 20 of 20 (mark 80%). That passes. Scored again afterwards, with each polar cell's own permittivity: 20 changes are off by 24%, 26% and 26% of their mean size; the sign is right in 20, 19 and 20 of 20.", "Whether a crystal, alloy or strained film is ferroelectric when cold, in r²SCAN+rVV10, PBEsol and the LDA: it's right in 17, 15 and 17 of 19 (mark 80%). That passes.", "SrTiO₃'s permittivity between ±1 MV/cm at room temperature, from a fit that is probably extrapolated, and which of two directions in rutile a field lowers more, in r²SCAN+rVV10, PBEsol and the LDA: 1 value is off by 39%, 54% and 17%, or with signs 39%, 54% and 17% (mark 30%); the sign is right in 1, 1 and 1 of 1 (mark 100%). That misses.", "Undoped oxides' soft modes at room temperature, in r²SCAN+rVV10, PBEsol and the LDA: 11 values are off by a mean 17%, 27% and 15%, or with signs −14%, −27% and −9% (mark 15%). That misses.", "Undoped oxides' lattice constants at room temperature, in r²SCAN+rVV10, PBEsol and the LDA: 12 values are off by a mean 0.2%, 0.3% and 1.2%, or with signs −0.2%, −0.3% and −1.2% (mark 0.5%). That passes.", "Undoped oxides' optical permittivity, which for the first method is PBEsol's on its structure, in r²SCAN+rVV10, PBEsol and the LDA: 7 values are off by a mean 15%, 16% and 15%, or with signs 15%, 16% and 15% (mark 10%). That misses.", "Undoped oxides' gaps, mostly optical ones, in HSE06, the dielectric-dependent hybrid, r²SCAN+rVV10, PBEsol and the LDA: 18 values are off by a mean 8%, 6%, 29%, 42% and 40%, or with signs −2.6%, 3.0%, −29%, −42% and −40% (mark 10%); 11 changes are off by 38%, 20%, 38%, 48% and 43% of their mean size (mark 50%); the sign is right in 10, 11, 10, 9 and 10 of 11 (mark 80%). That passes.", "No superlattice has a check against measurements.", "Undoped SrTiO₃ is slightly ferroelectric here in r²SCAN+rVV10 and PBEsol, but not in the LDA, so a change that undoes this can raise its permittivity. The real crystal isn't polar even when cold, because of its ions' quantum motion, which is left out here.", "A ferroelectric cell's permittivity is that of one frozen domain. So a dopant or strain that makes it more polar can lower it here, and yet raise it at room temperature, by bringing the Curie point nearer. No such permittivity has a check against measurements.", "A finer k-mesh moved a soft mode's force constant by up to 0.1 eV/Å² in rutile, anatase and SrTiO₃, which is about 3% of a permittivity of 100, and 30% of one of 1,000. Equivalent axes can differ by as much. Four cases were repeated whole on finer meshes, which moved their gaps by under 1%.", "In the first 63 repeats in Quantum ESPRESSO, with other potentials, PBEsol's 1/ε differed by a median 3%. Soft crystals differed more: KTaO₃'s permittivity was about 330 here and 2,500 there, and BaO's 109 and 75.", "The learned potential slightly favours polar forms. Of the first 135 cells that were searched again from another seed, two ended lower, by 1 and 4 meV per formula unit. "], "doubts": ["Some of these results are doubtful; see the notes after them."], "static_permittivity_normal_to_the_layers": {"r²SCAN+rVV10": 37.4, "PBEsol": 37.6, "LDA": 34.3}, "static_permittivity_along_a_b_c": {"r²SCAN+rVV10": [39.0, 39.0, 39.0], "PBEsol": [39.5, 39.5, 39.5], "LDA": [35.0, 35.0, 35.0]}, "mean_static_permittivity": {"r²SCAN+rVV10": 39.0, "PBEsol": 39.5, "LDA": 35.0}, "principal_static_permittivities": {"r²SCAN+rVV10": [37.4, 39.8, 39.8], "PBEsol": [37.6, 40.4, 40.4], "LDA": [34.3, 35.3, 35.3]}, "optical_permittivity_along_a_b_c": {"PBEsol on the r²SCAN+rVV10 structure": [5.15, 5.15, 5.15], "PBEsol": [5.13, 5.13, 5.13], "LDA": [5.16, 5.16, 5.16]}, "normal to the layers": {"static_permittivity's_numerical_range": {"r²SCAN+rVV10": [36.5, 38.4], "PBEsol": [36.6, 38.7], "LDA": [33.5, 35.1]}, "permittivity_between_fields_of_±1_MV_per_cm": {"r²SCAN+rVV10": 37.4, "PBEsol": 37.7, "LDA": 34.4}, "polarisation_gained_in_each_field_uC_per_cm2": {"r²SCAN+rVV10": [3.36, 3.08], "PBEsol": [3.39, 3.11], "LDA": [3.08, 2.83]}, "energy_stored_in_each_field_J_per_cm3": {"r²SCAN+rVV10": [1.7, 1.51], "PBEsol": [1.72, 1.54], "LDA": [1.57, 1.41]}}, "soft_mode_along_a_b_c_per_cm": {"r²SCAN+rVV10": [192, 192, 192], "PBEsol": [187, 187, 187], "LDA": [239, 239, 239]}, "its_share_of_the_ions'_permittivity": {"r²SCAN+rVV10": [0.13, 0.13, 0.13], "PBEsol": [0.11, 0.11, 0.11], "LDA": [0.19, 0.19, 0.19]}, "the_cell's_lowest_and_highest_optical_vibration_per_cm": {"PBEsol": [77, 811]}, "gap_eV": {"r²SCAN+rVV10": 3.48, "PBEsol": 3.09, "LDA": 3.1, "HSE06": 4.66, "dielectric-dependent hybrid": 4.88}, "dielectric-dependent_hybrid's_share_of_exact_exchange": 0.194, "space_group": {"r²SCAN+rVV10": "R3, whose arrangement is itself polar", "PBEsol": "R3, whose arrangement is itself polar", "LDA": "R3, whose arrangement is itself polar"}, "a_b_c_A": {"r²SCAN+rVV10": [3.976, 3.976, 3.976], "PBEsol": [3.969, 3.969, 3.969], "LDA": [3.933, 3.933, 3.933]}, "angles_deg": {"r²SCAN+rVV10": [89.3, 89.3, 89.3], "PBEsol": [89.2, 89.2, 89.2], "LDA": [89.3, 89.3, 89.3]}, "volume_per_formula_unit_A3": {"r²SCAN+rVV10": 62.82, "PBEsol": 62.51, "LDA": 60.81}, "mean_polar_shift_of_Ti_along_a_b_c_A": {"r²SCAN+rVV10": [-0.097, -0.097, -0.097], "PBEsol": [-0.104, -0.104, -0.104], "LDA": [-0.099, -0.099, -0.099]}, "polarisation_of_the_ions'_shifts_by_formal_charges_uC_per_cm2": {"r²SCAN+rVV10": 30.2, "PBEsol": 32.7, "LDA": 32.9}, "mean_angle_at_the_anions_that_join_octahedra_deg": {"r²SCAN+rVV10": 156.5, "PBEsol": 156.0, "LDA": 155.5}, "what_explains_them_in_r²SCAN+rVV10": {"by_element": {"Sr": {"mean_bond_A": 2.708, "shortest_bond_A": 2.512, "coordination": 9.7, "largest_shift_A": 0.13, "mean_PBEsol_born_charge_along_a_b_c_e": [2.5, 2.5, 2.5]}, "Ca": {"mean_bond_A": 2.396, "shortest_bond_A": 2.307, "coordination": 5.9, "largest_shift_A": 0.52, "mean_PBEsol_born_charge_along_a_b_c_e": [2.45, 2.45, 2.45]}, "Ti": {"mean_bond_A": 1.951, "shortest_bond_A": 1.866, "coordination": 5.5, "largest_shift_A": 0.17, "mean_PBEsol_born_charge_along_a_b_c_e": [6.04, 6.04, 6.04]}, "Zr": {"mean_bond_A": 2.081, "shortest_bond_A": 2.028, "coordination": 5.9, "largest_shift_A": 0.13, "mean_PBEsol_born_charge_along_a_b_c_e": [6.08, 6.08, 6.08]}, "O": {"largest_shift_A": 0.55, "mean_PBEsol_born_charge_along_a_b_c_e": [-2.84, -2.84, -2.84]}}, "framework's_bonds": {"ideal": 48, "lost": 0, "new": 0}, "valence_edge": {"over_the_mean_potential_at_the_oxygen_cores_eV": 121.79, "elements'_shares": {"O": 0.96}}, "conduction_edge": {"over_the_mean_potential_at_the_oxygen_cores_eV": 125.26, "elements'_shares": {"Ti": 0.8, "O": 0.09, "Zr": 0.09}}}, "changes": {"from": "perovskite SrTiO₃, stress-free", "1000 over the mean static permittivity": {"r²SCAN+rVV10": 24.2, "PBEsol": 22.2, "LDA": 27.1, "methods_agree_on_the_sign": "yes"}, "the gap, in eV": {"r²SCAN+rVV10": 1.1, "PBEsol": 0.97, "LDA": 1.12, "HSE06": 1.17, "dielectric-dependent hybrid": 1.46, "methods_agree_on_the_sign": "yes"}}, "r²SCAN+rVV10_structure": {"cell_A": [[3.953, -3.953, 0.0], [4.044, 4.044, 7.997], [-3.953, -3.953, 7.905]], "fractional_positions": {"Sr": "0.4999 0.0054 0.4982; 0.4999 0.2460 0.7513; 0.9999 0.0054 0.9982; 0.9999 0.2460 0.2513", "Ca": "0.0000 0.4552 0.5149; 0.0000 0.7035 0.7655; 0.5000 0.4552 0.0149; 0.5000 0.7035 0.2655", "Ti": "0.0000 0.1171 0.6276; 0.0000 0.3658 0.8781; 0.5000 0.1171 0.1276; 0.5000 0.3658 0.3781", "Zr": "0.5000 0.6211 0.6263; 0.5000 0.8710 0.8763; 0.0000 0.6211 0.1263; 0.0000 0.8710 0.3763", "O": "0.9489 0.0187 0.4949; 0.2737 0.0188 0.7176; 0.0465 0.2584 0.7474; 0.7773 0.0188 0.7687; 0.4489 0.0187 0.9949; 0.2773 0.0188 0.2687; 0.7737 0.0188 0.2176; 0.5465 0.2584 0.2474; 0.2270 0.2584 0.4738; 0.7264 0.2584 0.5204; 0.4193 0.5011 0.4925; 0.2798 0.5011 0.7935; 0.8011 0.5012 0.7128; 0.5982 0.7600 0.7421; 0.2264 0.2584 0.0204; 0.9193 0.5011 0.9925; 0.3011 0.5012 0.2128; 0.0982 0.7600 0.2421; 0.2079 0.7600 0.5480; 0.7270 0.2584 0.9738; 0.7798 0.5011 0.2935; 0.6941 0.7600 0.4499; 0.1941 0.7600 0.9499; 0.7079 0.7600 0.0480"}}, "notes_on_the_results": {"doubts": ["In r²SCAN+rVV10, PBEsol and the LDA the cell is polar, so its permittivity may be a frozen ferroelectric's, and far from that at room temperature."]}, "run_times": ["a search with the learned potential PET-MAD, 3 runs (20 to 40 atoms): 64 to 171 s each on 16 vCPUs (AMD EPYC).", "PBEsol relaxation in VASP, 3 runs (40 atoms): 264 to 475 s each on 32 vCPUs (AMD EPYC).", "PBEsol forces on displaced atoms in VASP, 7 runs (40 atoms): 1,524 to 2,539 s each on 32 vCPUs (AMD EPYC, Intel Xeon).", "r²SCAN+rVV10 relaxation in VASP (40 atoms): 1,165 s on 32 vCPUs (AMD EPYC).", "PBEsol permittivity and Born charges by perturbation theory in VASP, 2 runs (40 atoms): 1,620 to 2,401 s each on 32 vCPUs (AMD EPYC).", "r²SCAN+rVV10 forces on displaced atoms in VASP, 7 runs (40 atoms): 1,020 to 1,347 s each on 32 vCPUs (AMD EPYC, Intel Xeon).", "r²SCAN+rVV10 relaxation under constant forces in VASP, 2 runs (40 atoms): 936 to 1,243 s each on 32 vCPUs (AMD EPYC).", "r²SCAN+rVV10 levels on a fine mesh in VASP (40 atoms): 918 s on 32 vCPUs (AMD EPYC).", "PBEsol relaxation under constant forces in VASP, 2 runs (40 atoms): 394 to 403 s each on 32 vCPUs (AMD EPYC).", "PBEsol levels on a fine mesh in VASP, 2 runs (40 atoms): 604 to 639 s each on 32 vCPUs (AMD EPYC, Intel Xeon).", "LDA relaxation in VASP (40 atoms): 496 s on 32 vCPUs (AMD EPYC).", "LDA forces on displaced atoms in VASP, 4 runs (40 atoms): 179 to 2,048 s each on 32 vCPUs (AMD EPYC, Intel Xeon).", "LDA permittivity and Born charges by perturbation theory in VASP (40 atoms): 2,102 s on 32 vCPUs (AMD EPYC).", "LDA relaxation under constant forces in VASP, 2 runs (40 atoms): 373 to 378 s each on 32 vCPUs (AMD EPYC).", "LDA levels on a fine mesh in VASP (40 atoms): 642 s on 32 vCPUs (AMD EPYC).", "HSE06 single point in VASP, 3 runs (20 to 40 atoms): 371 to 1,083 s each on 32 vCPUs (AMD EPYC).", "dielectric-dependent hybrid single point in VASP (40 atoms): 1,201 s on 32 vCPUs (AMD EPYC).", "PBEsol relaxation in VASP, 4 runs (20 atoms): 86 to 316 s each on 16 vCPUs (AMD EPYC, Intel Xeon).", "PBEsol forces on displaced atoms in VASP, 4 runs (20 atoms): 560 to 1,289 s each on 16 vCPUs (AMD EPYC).", "r²SCAN+rVV10 relaxation in VASP, 3 runs (20 atoms): 293 to 1,237 s each on 16 vCPUs (AMD EPYC).", "PBEsol permittivity and Born charges by perturbation theory in VASP, 2 runs (20 atoms): 764 to 1,308 s each on 16 vCPUs (AMD EPYC).", "r²SCAN+rVV10 forces on displaced atoms in VASP, 5 runs (20 atoms): 593 to 871 s each on 16 vCPUs (AMD EPYC).", "LDA relaxation in VASP, 2 runs (20 atoms): 154 to 856 s each on 16 vCPUs (AMD EPYC).", "LDA forces on displaced atoms in VASP, 3 runs (20 atoms): 135 to 442 s each on 16 vCPUs (AMD EPYC).", "PBEsol levels on a fine mesh in VASP, 2 runs (20 atoms): 126 to 176 s each on 16 vCPUs (AMD EPYC)."]}